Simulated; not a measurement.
{"material": "amorphous Si₆₁Ti₂₅Al₈Zr₆ oxide", "family": "silicate glasses and oxynitrides", "design": {"base": "Si", "second": "Ti", "second_percent": 25, "third": "Zr", "third_percent": 6, "fourth": "Al", "fourth_percent": 8, "nitrogen": 0}, "nominal_atomic_percent": {"Al": 2.7, "O": 66.22, "Si": 20.61, "Ti": 8.45, "Zr": 2.03}, "method": "One cell of this glass, which learned potentials quenched from the melt and DFT then relaxed. One cell's values scatter about the glass's. Springs kept the hot anions from pairing. So fast a quench leaves more disorder than a real glass has, and the composition may really crystallise or unmix. VASP then calculated the cells in r²SCAN+rVV10 at one k-point, without spin. A cell counts as relaxed if no force is over 0.15 eV/Å. A learned potential proposes how the ions follow a strain or a field, and directions in which it slides are pinned. That can leave one cell's modulus a fifth too high. The moduli are Voigt's averages, an upper bound. Neighbours are counted within 1.32 times the cation's usual distance to its three nearest anions, and their means are over the cations. The mean bond length averages each kind of bond's median. The formation energy is from the elements' crystals and molecules, whose runs had their own cutoff and k-meshes, with no correction. The electrons' responses are plain r²SCAN's. The spectrum is of independent electrons on a finer mesh, with the empty bands raised by HSE06's shift. Tauc's line is fitted where α is 30,000 to 200,000 per cm, and no gap is given where it ends well below the cells' lowest transitions. The index is at 633 nm, from ε∞ in a finite field, with that spectrum's dispersion.", "check_against_measurements": {"summary": "Against measurements on dense films and bulk glasses of oxides and oxynitrides, this method's mean error, and its root-mean-square error in a change, were: density 1% low and 5% (45 cases); Young's modulus 18% low and 21% (29 cases); index 1% high and 3% (34 cases); dielectric constant κ 3% low and 37% (76 cases); Tauc gap 13% low and 23% (31 cases, and 1 with no value). Over amorphous materials of all sorts, they were 1% high and 2% for 50 bond lengths, and 1% high and 13% for 53 coordination numbers. No formation energy or thermal conductivity was compared.", "properties": {"density": {"bar": "met", "least_change_taken_as_resolved": "12%"}, "Young's modulus": {"bar": "missed, with an error in a change of 21% (23% among films), against a bar of 11% and 64% for predicting no change", "least_change_taken_as_resolved": "26%"}, "refractive index": {"bar": "missed, with an error in a change of 4.1% among films, against a bar of 3.5% and 19% for predicting no change", "least_change_taken_as_resolved": "7%"}, "dielectric constant κ": {"bar": "missed, with an error in a change of 37% (45% among films), against a bar of 15% and 90% for predicting no change", "least_change_taken_as_resolved": "45%"}, "Tauc gap": {"bar": "missed, with an error in a change of 23%, against a bar of 9% and 39% for predicting no change", "least_change_taken_as_resolved": "26%"}, "mean bond length": {"bar": "missed, with an error in a change of 2.7% among films, against a bar of 2% and 22% for predicting no change", "least_change_taken_as_resolved": "4%"}, "mean coordination number": {"bar": "missed, with an error in a change of 13% (15% among films), against a bar of 10% and 69% for predicting no change", "least_change_taken_as_resolved": "17%"}}}, "atoms_in_the_cell": {"Al": 2, "O": 65, "Si": 21, "Ti": 8, "Zr": 2}, "density_g_per_cm3": 2.799, "youngs_modulus_gpa": 73.321, "mean_coordination": 4.364, "mean_bond_length_angstrom": 1.733, "formation_energy_ev_per_atom": -3.083, "static_dielectric_constant": 7.046, "refractive_index": 1.707, "tauc_gap_ev": 4.331, "bulk_modulus_gpa": 44.373, "shear_modulus_gpa": 29.937, "electronic_dielectric_constant": 2.837, "hse06_gap_between_levels_at_gamma_ev": 4.753, "failures": [], "structure_from_the_learned_potential": {"cubic_cell_side_angstrom": 11.074, "positions_angstrom": {"Al": [[4.51, 0.659, 3.239], [1.099, 4.647, 9.851]], "O": [[7.955, 3.988, 0.62], [5.509, 7.555, 1.678], [7.265, 9.666, 6.248], [6.664, 6.715, 10.569], [1.686, 1.644, 8.007], [10.437, 8.196, 7.351], [7.686, 5.954, 2.361], [1.464, 1.423, 1.508], [3.087, 7.55, 0.482], [4.443, 2.943, 6.556], [8.667, 3.668, 3.218], [2.354, 10.135, 1.35], [4.039, 5.476, 6.814], [8.231, 7.288, 6.105], [4.355, 7.507, 4.777], [9.498, 0.566, 2.004], [0.03, 4.402, 4.124], [10.168, 8.566, 4.702], [9.501, 7.152, 0.612], [0.53, 6.098, 10.534], [9.026, 10.842, 4.467], [2.602, 10.307, 8.441], [5.949, 0.844, 7.053], [10.389, 5.697, 6.761], [8.334, 9.174, 2.469], [8.667, 6.582, 8.634], [2.109, 3.887, 2.505], [1.845, 8.202, 5.493], [10.489, 1.12, 9.069], [4.515, 1.876, 1.833], [8.418, 0.376, 7.85], [2.12, 6.053, 4.072], [2.835, 7.437, 8.144], [7.057, 4.554, 9.229], [0.053, 3.685, 8.804], [1.964, 5.028, 8.338], [4.33, 5.17, 1.312], [6.909, 0.959, 1.398], [2.916, 8.256, 2.954], [4.154, 5.761, 9.628], [8.782, 10.951, 10.545], [5.841, 2.741, 10.768], [0.388, 5.917, 2.078], [5.151, 10.155, 2.85], [6.695, 8.198, 4.187], [3.406, 0.562, 6.335], [6.205, 3.793, 2.6], [6.931, 9.393, 0.305], [10.487, 1.895, 4.023], [10.788, 3.295, 1.77], [4.728, 8.75, 10.004], [5.113, 0.182, 10.785], [2.06, 4.04, 5.905], [2.837, 0.481, 3.544], [10.794, 2.714, 6.682], [0.873, 10.667, 6.483], [8.192, 2.274, 9.676], [5.243, 1.397, 4.587], [6.198, 6.768, 7.915], [6.541, 10.103, 8.835], [1.704, 3.525, 11.002], [0.701, 8.224, 1.164], [0.446, 10.667, 3.247], [4.799, 9.06, 7.004], [4.18, 4.322, 4.317]], "Si": [[0.17, 2.179, 8.165], [2.246, 8.539, 1.43], [1.253, 2.99, 1.341], [1.766, 0.138, 2.437], [7.145, 6.169, 9.077], [4.769, 1.418, 6.11], [8.917, 0.885, 9.304], [10.135, 0.421, 3.473], [11.06, 6.812, 0.77], [5.571, 1.446, 0.621], [3.675, 4.181, 5.865], [7.658, 4.37, 2.176], [7.273, 3.407, 10.339], [7.013, 10.775, 7.428], [5.855, 9.887, 10.277], [2.764, 7.481, 4.41], [10.21, 3.296, 3.301], [1.177, 5.103, 3.201], [2.138, 0.268, 7.276], [3.333, 5.903, 8.23], [9.389, 6.928, 7.201]], "Ti": [[0.524, 4.355, 6.867], [0.291, 8.991, 6.018], [5.142, 8.444, 3.189], [4.449, 3.871, 2.559], [3.751, 8.938, 8.413], [8.178, 10.754, 1.175], [8.457, 9.115, 4.461], [4.597, 6.59, 0.156]], "Zr": [[7.689, 7.555, 1.211], [6.152, 7.826, 6.213]]}}, "structure_relaxed_by_dft": {"cubic_cell_side_angstrom": 11.009, "positions_angstrom": {"Al": [[4.569, 0.657, 3.217], [1.064, 4.637, 9.779]], "O": [[7.949, 3.933, 0.642], [5.433, 7.484, 1.653], [7.139, 9.582, 6.234], [6.63, 6.688, 10.48], [1.689, 1.736, 7.916], [10.264, 8.388, 7.078], [7.679, 5.877, 2.401], [1.555, 1.417, 1.474], [3.003, 7.428, 0.436], [4.473, 2.994, 6.502], [8.607, 3.529, 3.252], [2.401, 10.062, 1.228], [3.995, 5.521, 6.722], [8.157, 7.258, 5.973], [4.211, 7.568, 4.792], [9.219, 0.47, 2.383], [11.007, 4.35, 4.128], [10.072, 8.031, 4.406], [9.401, 7.11, 0.565], [0.516, 6.107, 10.425], [9.54, 10.374, 4.828], [2.495, 10.304, 8.382], [5.986, 0.893, 7.049], [10.395, 5.788, 6.71], [8.235, 9.042, 2.506], [8.651, 6.691, 8.527], [2.087, 3.89, 2.51], [1.669, 8.359, 5.336], [10.48, 1.102, 9.037], [4.48, 1.873, 1.803], [8.42, 0.253, 7.884], [2.015, 6.091, 4.071], [2.693, 7.397, 8.07], [7.183, 4.543, 9.159], [11.0, 3.692, 8.76], [1.944, 4.957, 8.262], [4.318, 5.1, 1.229], [6.868, 0.994, 1.312], [2.881, 8.228, 2.884], [4.138, 5.74, 9.508], [8.862, 10.863, 10.623], [5.8, 2.78, 10.651], [0.324, 5.833, 2.026], [5.229, 10.093, 2.838], [6.586, 8.001, 4.166], [3.448, 0.605, 6.311], [6.166, 3.738, 2.584], [6.849, 9.365, 0.357], [10.497, 1.802, 4.126], [10.719, 3.152, 1.815], [4.642, 8.68, 9.99], [5.02, 0.206, 10.695], [2.049, 4.021, 5.831], [2.902, 0.409, 3.499], [10.673, 2.752, 6.641], [0.874, 10.749, 6.339], [8.151, 2.186, 9.652], [5.284, 1.418, 4.561], [6.176, 6.698, 7.841], [6.475, 10.024, 8.824], [1.669, 3.532, 10.94], [0.655, 8.187, 1.173], [0.531, 10.542, 3.146], [4.676, 9.025, 7.043], [4.15, 4.373, 4.25]], "Si": [[0.15, 2.196, 8.111], [2.216, 8.472, 1.364], [1.257, 2.973, 1.346], [1.852, 0.11, 2.356], [7.166, 6.163, 8.998], [4.811, 1.459, 6.091], [8.924, 0.81, 9.321], [10.188, 0.295, 3.641], [10.96, 6.778, 0.742], [5.513, 1.481, 0.561], [3.661, 4.198, 5.795], [7.638, 4.288, 2.205], [7.283, 3.383, 10.274], [6.978, 10.686, 7.425], [5.767, 9.824, 10.249], [2.631, 7.545, 4.373], [10.158, 3.173, 3.351], [1.119, 5.093, 3.2], [2.126, 0.343, 7.189], [3.274, 5.892, 8.144], [9.353, 7.003, 7.075]], "Ti": [[0.517, 4.369, 6.799], [0.08, 9.206, 5.694], [5.075, 8.38, 3.174], [4.412, 3.851, 2.518], [3.596, 8.9, 8.419], [8.088, 10.665, 1.248], [8.478, 8.719, 4.437], [4.566, 6.549, 0.11]], "Zr": [[7.609, 7.469, 1.228], [6.005, 7.791, 6.194]]}}, "run_times": ["melt and quench on the learned potential PET-MAD-S 1.6 (with VASP's single points, to correct its pressure), 6 runs (98 to 101 atoms): 4,873 to 5,704 s each on 4 vCPUs (AMD EPYC).", "r²SCAN+rVV10 relaxation in VASP, 6 runs (98 to 101 atoms): 684 to 1,617 s each on 16 vCPUs (AMD EPYC, Intel Xeon).", "r²SCAN response to a field in VASP, 4 runs (98 to 101 atoms): 1,531 to 1,934 s each on 16 vCPUs (AMD EPYC).", "r²SCAN+rVV10 force constants in VASP, 4 runs (98 to 101 atoms): 716 to 1,025 s each on 16 vCPUs (AMD EPYC).", "r²SCAN+rVV10 elastic constants in VASP, 6 runs (98 to 101 atoms): 747 to 1,355 s each on 16 vCPUs (AMD EPYC, Intel Xeon).", "HSE06 levels in VASP, 4 runs (98 to 101 atoms): 141 to 189 s each on 16 vCPUs (AMD EPYC, Intel Xeon).", "r²SCAN optical spectrum in VASP, 4 runs (98 to 101 atoms): 433 to 767 s each on 16 vCPUs (AMD EPYC, Intel Xeon).", "r²SCAN response to a field in VASP (again, by damped steps, as the Born charges had missed their sum rule) (101 atoms): 2,149 s on 16 vCPUs (AMD EPYC)."]}